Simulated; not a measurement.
{"fragment": "cyclo[C(CH(CH2)(CH3))CHCHC(CH3)CHCH]", "formula": "C10H13", "face": "Ru(10-15)", "about": "Part of a network of reactions for the thermal atomic layer deposition of Ru on itself. The slab was cut from the crystal at rev-vdW-DF2's lattice (a = 2.711, c = 4.276 Å), and is 7.2 Å thick, with its lowest 50% of atoms held. It has narrow (0001) terraces, between steps of both close-packed sorts. In rev-vdW-DF2's tests of this slab with Cl, CO and an adatom, a finer k-mesh than the energies' moved an energy of adsorption by up to 0.01 eV (0.6%), a wider cell (where the site was the same) by 0.01 eV (0.6%), and more held layers by 0.13 eV (7.0%), where the percentages are of those energies' mean size.", "method": "Plane-wave PAW DFT. rev-vdW-DF2 made the structures and vibrations, from starts that learned potentials proposed, and r²SCAN+rVV10, optB88-vdW and RPBE are single points on those structures. optB88-vdW is close kin to rev-vdW-DF2, so their agreement shows little, and RPBE has no dispersion, so it binds large fragments too weakly. A star marks what is adsorbed. Each fragment is alone in its cell on a clean face, where a film that grows is crowded and rough. Energies are electronic, with no zero-point energy unless they say so. The slab is Ru100, with its lowest 50 atoms held, in a cell of 1.69 nm² by 25 Å, with a dipole correction. Its k-mesh is 2×2 shifted for structures and 2×2 shifted for energies, which are extrapolated from a Gaussian smearing of 0.2 eV. Each energy had a search for lower electronic states. rev-vdW-DF2's also tested for a magnet, and the other methods have spin only where it found one. Free molecules and solids were relaxed in rev-vdW-DF2 too, in cells and meshes of their own, and each method has one cutoff for them and the slab. Atoms count as bonded within 1.22 times the sum of their covalent radii plus 0.1 Å, and hollows of different stacking aren't told apart. Wavenumbers are with the slab held still, so by the reduced mass the stretch of a bond to one of its atoms is too low, by up to about half where that atom is much the lighter.", "search": "The learned potential PET-MAD relaxed 112 starts, which were made by docking it at random sites. It then tried 96 changes to the lowest. Another learned potential relaxed 144 more starts. DFT relaxed 4 of the proposed structures.", "known_errors": ["Against 9 binding energies of H, O and small molecules on Ru, Rh and Ir, derived from measurements, the mean absolute error was 0.33 eV (29% of the mean size) in rev-vdW-DF2, 0.49 (43%) in r²SCAN+rVV10, 0.33 (29%) in optB88-vdW and 0.29 (25%) in RPBE. In rev-vdW-DF2, all of them were too strong. RPBE's error is mostly that of NH₃ and two alkanes, which it binds too weakly or not at all. In rev-vdW-DF2, 7 differences between them of over 0.2 eV (0.61 on average) were 25% off, and 100% had the right sign. So rev-vdW-DF2 missed our pass mark (0.2 eV and 25%, with differences under 50% off and 85% right in sign). Trends between faces are barely tested. No measured case had a halogen, a precursor or a large ligand, or was on Mo or a compound.", "A random 75 early fragments were searched again, about three times as hard and from another seed. In rev-vdW-DF2 that found a state over 0.1 eV lower (3% of a mean formation energy) in 6 of them, by at most 0.8 eV. The larger ones among them had had about 50 to 65 starts on PET-MAD, where later ones have 112."], "first_starts_that_became_something_else_on_PET-MAD": {"[CH3][C]1[CH][CH][C]2([CH][CH]1)[CH2][CH]2[CH3]*": 9, "cyclo[C(CH(CH2)(CH3))CCHC(CH3)CHCH]* + H*": 7, "cyclo[C(CH(CH2)(CH3))CHCC(CH3)CHCH]* + H*": 6, "cyclo[C(C(CH2)(CH3))CHCHC(CH3)CHCH]* + H*": 2, "others": 4}, "formation_energy_eV": {"reaction": "10 CH4(g) → cyclo[C(CH(CH2)(CH3))CHCHC(CH3)CHCH]* + 13.5 H2(g)", "rev-vdW-DF2": 5.97, "r²SCAN+rVV10": 6.77, "optB88-vdW": 6.02, "RPBE": 9.46, "range": "3.49 eV, 49% of their mean size (0.80 eV without RPBE)", "signs": "agree"}, "in_rev-vdW-DF2": {"bonded": "C to 1 Ru (×7)", "bonds_to_the_slab_Å": {"C1–Ru(s)": [2.1], "C10–Ru(s)": [2.16], "C11–Ru(s)": [2.25], "C13–Ru(s)": [2.38], "C15–Ru(s)": [2.16], "C20–Ru(s)": [2.27], "C22–Ru(s)": [2.37]}, "own_bonds_Å": {"C1–C4": 1.54, "C4–C6": 1.54, "C4–C10": 1.52, "C10–C11": 1.44, "C11–C13": 1.46, "C13–C15": 1.43, "C15–C16": 1.5, "C15–C20": 1.43, "C10–C22": 1.43, "C20–C22": 1.46}, "bader_charge_e": -0.42, "bader_charges_e": {"C1": -0.21, "C4": 0.09, "C6": 0.02, "C10": -0.08, "C11": -0.11, "C13": -0.09, "C15": -0.08, "C16": 0.02, "C20": -0.11, "C22": -0.1}, "work_function_eV": {"clean": 4.87, "with_it": 4.24}, "d_band_centre_of_the_bonded_atoms_when_clean_eV": -1.33, "largest_move_of_a_slab_atom_Å": 0.08, "wavenumbers_cm-1": "44 58 79 125 145 190 197 205 240 252 262 280 320 389 392 404 481 532 561 574 588 655 687 772 784 797 857 863 877 935 944 965 978 990 1020 1034 1053 1095 1108 1160 1182 1241 1269 1278 1304 1345 1346 1353 1369 1407 1416 1432 1438 1442 1443 1452 2837 2891 2916 2929 2934 2944 2984 3002 3013 3055 3057 3067 3073", "poses_and_their_eV_above_it_on_the_structures_mesh": [["C to 1 Ru (×7)", 0.0], ["C to 1 Ru (×7)", 0.03], ["C to 1 Ru (×5)", 0.03]], "structure_Å": "C1 0.00 0.00 1.85; H2 -1.05 -0.34 1.79; H3 0.58 -0.81 2.32; C4 0.14 1.29 2.67; H5 1.21 1.59 2.68; C6 -0.31 1.08 4.13; H7 0.29 0.29 4.60; H8 -1.37 0.78 4.16; H9 -0.20 2.01 4.71; C10 -0.62 2.46 2.07; C11 -2.00 2.39 1.68; H12 -2.53 1.43 1.70; C13 -2.81 3.60 1.64; H14 -3.90 3.48 1.58; C15 -2.27 4.86 2.04; C16 -3.13 5.96 2.59; H17 -4.17 5.87 2.24; H18 -3.15 5.93 3.70; H19 -2.73 6.96 2.32; C20 -0.85 4.96 1.91; H21 -0.35 5.91 2.15; C22 -0.04 3.75 1.89; H23 1.04 3.86 2.06; Ru(s) 0.72 0.24 -0.10; Ru(s) -0.63 2.59 -0.09; Ru(s) -1.92 4.96 -0.09"}, "run_times": ["a search for a fragment's poses with the learned potential PET-MAD (123 atoms): 1,153 s on 16 vCPUs (AMD EPYC).", "relaxations with a learned potential, and not DFT (123 atoms): 30 s on one shared H100.", "rev-vdW-DF2 relaxation of a slab, 5 runs (100 to 123 atoms): 60 to 1,548 s each on 16 vCPUs (AMD EPYC, Intel Xeon).", "rev-vdW-DF2 single point on a slab, with a search for lower electronic states, 3 runs (100 to 123 atoms): 44 to 1,070 s each on 16 vCPUs (AMD EPYC, Intel Xeon).", "r²SCAN+rVV10 single point on a slab, with a search for lower electronic states, 2 runs (100 to 123 atoms): 226 to 319 s each on 16 vCPUs (AMD EPYC).", "optB88-vdW single point on a slab, with a search for lower electronic states, 2 runs (100 to 123 atoms): 54 to 176 s each on 16 vCPUs (AMD EPYC, Intel Xeon).", "RPBE single point on a slab, with a search for lower electronic states, 2 runs (100 to 123 atoms): 58 to 59 s each on 16 vCPUs (AMD EPYC, Intel Xeon).", "rev-vdW-DF2 force constants of an adsorbate by finite differences in the DFT code, 4 runs (123 atoms): 1,136 to 4,634 s each on 16 vCPUs (AMD EPYC, Intel Xeon)."]}